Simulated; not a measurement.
{"series": "MoH* → Mo* + H*, on the clean faces of conductors", "what_changes": "the face", "about": "These values are gathered from the members' own records, and the series may have further members that aren't given here. A pair of members is compared in the methods that have both. The methods disagree on it if two put it in opposite orders, each by more than any stated margin, and it's otherwise too close to tell if one is within that margin. Signs are counted likewise. A percentage is null where the mean size is within the margin. Agreement between methods doesn't show that they're right.", "quantities": [{"quantity": "the reaction's energy, in eV", "methods_and_checks": ["Plane-wave PAW DFT. rev-vdW-DF2 made the structures and vibrations, from starts that learned potentials proposed, and r²SCAN+rVV10, optB88-vdW and RPBE are single points on those structures. optB88-vdW is close kin to rev-vdW-DF2, so their agreement shows little, and RPBE has no dispersion, so it binds large fragments too weakly. A star marks what is adsorbed. Each fragment is alone in its cell on a clean face, where a film that grows is crowded and rough. Energies are electronic, with no zero-point energy unless they say so. Against 9 binding energies of H, O and small molecules on Ru, Rh and Ir, derived from measurements, the mean absolute error was 0.33 eV (29% of the mean size) in rev-vdW-DF2, 0.49 (43%) in r²SCAN+rVV10, 0.33 (29%) in optB88-vdW and 0.29 (25%) in RPBE. In rev-vdW-DF2, all of them were too strong. RPBE's error is mostly that of NH₃ and two alkanes, which it binds too weakly or not at all. In rev-vdW-DF2, 7 differences between them of over 0.2 eV (0.61 on average) were 25% off, and 100% had the right sign. So rev-vdW-DF2 missed our pass mark (0.2 eV and 25%, with differences under 50% off and 85% right in sign). Trends between faces are barely tested. No measured case had a halogen, a precursor or a large ligand, or was on Mo or a compound. In all 26 whole reactions that were checked against tabulated enthalpies (of metal halides, carbonyls and RuO₄), all four methods put the way from the gaseous precursor to the film too far uphill, by a mean 1.6 to 1.9 eV a molecule (47% to 57% of the mean size). Their spread doesn't show this error, and how it's shared among the steps is unknown."], "members": [{"member": "Mo(110)", "rev-vdW-DF2": -0.17, "r²SCAN+rVV10": -0.17, "optB88-vdW": -0.18, "RPBE": -0.16}, {"member": "Mo(111)", "rev-vdW-DF2": 0.06, "r²SCAN+rVV10": 0.08, "optB88-vdW": 0.06, "RPBE": 0.08}, {"member": "Mo(321)", "rev-vdW-DF2": -0.08, "r²SCAN+rVV10": -0.07, "optB88-vdW": -0.1, "RPBE": -0.1}, {"member": "Mo₃Si(110)", "rev-vdW-DF2": 0.31, "r²SCAN+rVV10": 0.33, "optB88-vdW": 0.37, "RPBE": 0.35}, {"member": "Mo₅Si₃(110)", "rev-vdW-DF2": 0.06, "r²SCAN+rVV10": 0.06, "optB88-vdW": 0.06, "RPBE": 0.04}, {"member": "hexagonal MoSi₂(10-11)", "rev-vdW-DF2": -0.23, "r²SCAN+rVV10": -0.08, "optB88-vdW": -0.26, "RPBE": -0.13}, {"member": "tetragonal MoSi₂(110)", "rev-vdW-DF2": 0.31, "r²SCAN+rVV10": 0.41, "optB88-vdW": 0.28, "RPBE": 0.32}, {"member": "tetragonal MoSi₂(112)", "rev-vdW-DF2": -0.1, "r²SCAN+rVV10": -0.07, "optB88-vdW": -0.14, "RPBE": -0.16}, {"member": "β-Mo₂N(001)", "rev-vdW-DF2": 0.17, "r²SCAN+rVV10": 0.31, "optB88-vdW": 0.23, "RPBE": 0.26}], "agreement": {"margin": 0.05, "all methods but RPBE": {"on_each_member's_sign": {"agree": 9, "disagree": 0}, "on_each_pair's_order": {"agree": 27, "disagree": 2, "too_close_to_tell": 7}}, "all methods": {"on_each_member's_sign": {"agree": 8, "disagree": 0, "too_close_to_tell": 1}, "on_each_pair's_order": {"agree": 27, "disagree": 2, "too_close_to_tell": 7}}, "r²SCAN+rVV10 against rev-vdW-DF2": {"on_each_member's_sign": {"agree": 9, "disagree": 0}, "on_each_pair's_order": {"agree": 29, "disagree": 1, "too_close_to_tell": 6}, "mean_difference": 0.0522, "mean_absolute_difference_as_percent_of_the_mean_size": 31.5, "mean_absolute_difference_in_changes_between_members_as_percent_of_their_mean_size": 28.3}, "optB88-vdW against rev-vdW-DF2": {"on_each_member's_sign": {"agree": 9, "disagree": 0}, "on_each_pair's_order": {"agree": 31, "disagree": 0, "too_close_to_tell": 5}, "mean_difference": -0.00111, "mean_absolute_difference_as_percent_of_the_mean_size": 16.8, "mean_absolute_difference_in_changes_between_members_as_percent_of_their_mean_size": 17.5}, "RPBE against rev-vdW-DF2": {"on_each_member's_sign": {"agree": 8, "disagree": 0, "too_close_to_tell": 1}, "on_each_pair's_order": {"agree": 29, "disagree": 0, "too_close_to_tell": 7}, "mean_difference": 0.0189, "mean_absolute_difference_as_percent_of_the_mean_size": 24.8, "mean_absolute_difference_in_changes_between_members_as_percent_of_their_mean_size": 25.7}}}, {"quantity": "the barrier, as the rise from the reactants to the highest of them, the top and the products, in eV", "methods_and_checks": ["Plane-wave PAW DFT. rev-vdW-DF2 made the structures and vibrations, from starts that learned potentials proposed, and r²SCAN+rVV10, optB88-vdW and RPBE are single points on those structures. optB88-vdW is close kin to rev-vdW-DF2, so their agreement shows little, and RPBE has no dispersion, so it binds large fragments too weakly. A star marks what is adsorbed. Each fragment is alone in its cell on a clean face, where a film that grows is crowded and rough. Energies are electronic, with no zero-point energy unless they say so. Against 15 barriers of small molecules on Ru, Rh, Ir and NiAl, derived from measurements (three are those of functionals that match molecular beams, one of them RPBE), the mean absolute error was 0.41 eV (46% of the mean size) in rev-vdW-DF2, 0.50 (55%) in r²SCAN+rVV10, 0.35 (39%) in optB88-vdW and 0.16 (18%) in RPBE. On average rev-vdW-DF2 put the 7 from the gas 0.56 eV (77%) too low, the 5 splittings on the surface 0.29 eV (31%) too low and the 3 recombinations 0.28 eV (22%) too high. In rev-vdW-DF2, 29 differences between them of over 0.2 eV (0.87 on average) were 58% off, and 86% had the right sign. So rev-vdW-DF2 missed our pass mark (0.2 eV and 25%, with differences under 50% off and 85% right in sign). RPBE met it. Trends between faces are barely tested. No measured case had a halogen, a precursor or a large ligand, or was on Mo or a silicide. In all 26 whole reactions that were checked against tabulated enthalpies (of metal halides, carbonyls and RuO₄), all four methods put the way from the gaseous precursor to the film too far uphill, by a mean 1.6 to 1.9 eV a molecule (47% to 57% of the mean size). Their spread doesn't show this error, and how it's shared among the steps is unknown."], "members": [{"member": "Mo(110)", "rev-vdW-DF2": 0.13, "r²SCAN+rVV10": 0.17, "optB88-vdW": 0.12, "RPBE": 0.15}, {"member": "Mo(111)", "rev-vdW-DF2": 0.23, "r²SCAN+rVV10": 0.28, "optB88-vdW": 0.24, "RPBE": 0.27}, {"member": "Mo(321)", "rev-vdW-DF2": 0.13, "r²SCAN+rVV10": 0.15, "optB88-vdW": 0.12, "RPBE": 0.13}, {"member": "Mo₃Si(110)", "rev-vdW-DF2": 0.47, "r²SCAN+rVV10": 0.5, "optB88-vdW": 0.48, "RPBE": 0.46}, {"member": "Mo₅Si₃(110)", "note": "The reactants are still whole on both sides of this saddle, so it only changes how they're bound. On a rigid slab the saddle has no imaginary mode, so its lowest one is left out of the rates.", "rev-vdW-DF2": 0.06, "r²SCAN+rVV10": 0.06, "optB88-vdW": 0.06, "RPBE": 0.04}, {"member": "hexagonal MoSi₂(10-11)", "rev-vdW-DF2": 0.41, "r²SCAN+rVV10": 0.4, "optB88-vdW": 0.47, "RPBE": 0.43}, {"member": "tetragonal MoSi₂(110)", "rev-vdW-DF2": 0.32, "r²SCAN+rVV10": 0.41, "optB88-vdW": 0.33, "RPBE": 0.32}, {"member": "tetragonal MoSi₂(112)", "rev-vdW-DF2": 0.69, "r²SCAN+rVV10": 0.81, "optB88-vdW": 0.71, "RPBE": 0.71}, {"member": "β-Mo₂N(001)", "rev-vdW-DF2": 0.37, "r²SCAN+rVV10": 0.4, "optB88-vdW": 0.37, "RPBE": 0.41}], "agreement": {"margin": 0.05, "all methods but RPBE": {"on_each_member's_sign": {"agree": 9, "disagree": 0}, "on_each_pair's_order": {"agree": 31, "disagree": 0, "too_close_to_tell": 5}}, "all methods": {"on_each_member's_sign": {"agree": 8, "disagree": 0, "too_close_to_tell": 1}, "on_each_pair's_order": {"agree": 29, "disagree": 0, "too_close_to_tell": 7}}, "r²SCAN+rVV10 against rev-vdW-DF2": {"on_each_member's_sign": {"agree": 9, "disagree": 0}, "on_each_pair's_order": {"agree": 32, "disagree": 0, "too_close_to_tell": 4}, "mean_difference": 0.0411, "mean_absolute_difference_as_percent_of_the_mean_size": 13.9, "mean_absolute_difference_in_changes_between_members_as_percent_of_their_mean_size": 20.3}, "optB88-vdW against rev-vdW-DF2": {"on_each_member's_sign": {"agree": 9, "disagree": 0}, "on_each_pair's_order": {"agree": 32, "disagree": 0, "too_close_to_tell": 4}, "mean_difference": 0.01, "mean_absolute_difference_as_percent_of_the_mean_size": 4.6, "mean_absolute_difference_in_changes_between_members_as_percent_of_their_mean_size": 9.4}, "RPBE against rev-vdW-DF2": {"on_each_member's_sign": {"agree": 8, "disagree": 0, "too_close_to_tell": 1}, "on_each_pair's_order": {"agree": 30, "disagree": 0, "too_close_to_tell": 6}, "mean_difference": 0.0122, "mean_absolute_difference_as_percent_of_the_mean_size": 6.0, "mean_absolute_difference_in_changes_between_members_as_percent_of_their_mean_size": 10.6}}}]}